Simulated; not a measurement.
{"formula": "Na2NpGeO6", "space_group": "P4_2/m", "property": "electric field gradients and quadrupole couplings", "method": {"name": "r²SCAN+U (U = 1 eV on Np)", "program": "dft", "known_error": "In our tests on 74 crystals, none a known magnet or with a U, 83 quadrupole couplings lay typically 10% from the measured ones, but small ones can be far off, and in four salts with nearly degenerate d orbitals Fe's Mössbauer splittings were mostly 1.6 to 3 times too large."}, "notes": ["The gradients are for atoms at rest. Vzz is the tensor's principal value of largest size. A coupling is the size of eQVzz/h, for the isotope's tabulated quadrupole moment Q (Stone, IAEA, INDC(NDS)-0833, 2021). A site's number counts its element's sites in the structure's order.", "Spin–orbit coupling is left out, which can move the gradients at and beside Np. In our tests it moved some heavy elements' by next to nothing, and Bi's in Bi₂Se₃ by over half.", "The gradients are those of the magnetic state, whose order, uneven filling of the orbitals or slight distortion can give a site a gradient or an asymmetry that the structure's symmetry forbids. Where it makes a site's atoms differ, the largest is given. An NQR line leaves out the hyperfine field of that order, which would split it.", "The remaining notes are on the crystal's structure and ground state.", "The ground state's moments on neptunium are the spins alone, without the orbital moments that spin–orbit coupling brings. The real moments on neptunium, and their order, may be quite different, or they may vanish.", "With spin–orbit coupling a gap in r²SCAN+U is usually too narrow, so it needn't be nearer the real one than the gap without.", "r²SCAN+U can choose the wrong magnetic order, or give one to a crystal that really has none."], "caution": "The crystal's structure or ground state is in some doubt; see the notes after the results.", "structure": {"cell": {"a": 5.36, "c": 9.605}, "sites": [["Na", "2c", 0, 0.5, 0], ["Na", "2e", 0, 0, 0.25], ["Np", "2d", 0, 0.5, 0.5], ["Ge", "2f", 0.5, 0.5, 0.25], ["O", "4j", 0.2027, 0.158, 0], ["O", "8k", 0.2689, 0.3395, 0.3453]], "relaxed_in": "r²SCAN+U (U = 1 eV on Np)", "starting_structure": "a guess, made by putting other elements into another crystal's structure, and relaxing or resizing it with learned potentials"}, "values": {"sites": {"Na1": {"Vzz_1e21_V_per_m2": -2.38, "asymmetry": 0.47, "Vzz_axis": "at right angles to c (towards a neighbouring O)", "isotope": "23Na", "quadrupole_coupling_size_MHz": 5.98, "highest_NQR_line_MHz": 3.1}, "Na2": {"Vzz_1e21_V_per_m2": 0.6, "asymmetry": 0.0, "Vzz_axis": "along c", "isotope": "23Na", "quadrupole_coupling_size_MHz": 1.52, "highest_NQR_line_MHz": 0.758}, "Np": {"Vzz_1e21_V_per_m2": null}, "Ge": {"Vzz_1e21_V_per_m2": 3.65, "asymmetry": 0.0, "isotope": "73Ge", "quadrupole_coupling_size_MHz": 17.3, "highest_NQR_line_MHz": 2.88}, "O1": {"Vzz_1e21_V_per_m2": 3.12, "asymmetry": 0.51, "isotope": "17O", "quadrupole_coupling_size_MHz": 1.93, "highest_NQR_line_MHz": 0.553}, "O2": {"Vzz_1e21_V_per_m2": 8.01, "asymmetry": 0.08, "isotope": "17O", "quadrupole_coupling_size_MHz": 4.96, "highest_NQR_line_MHz": 1.49}}}, "ground_state": {"method": "r²SCAN+U", "program": "dft", "energy_above_hull_meV_per_atom": 0, "magnetic_order": "ferromagnetic", "kind_of_order_is_decided_in_this_method": false}, "notes_on_the_results": {"notes": ["In 10²¹ V/m², Vzz comes out as +106 (asymmetry 0.52) at Np. That isn't given as a value, since the f shell may be partly filled, and this calculation can't be relied on for which of its orbitals are filled.", "The remaining notes are on the crystal's structure and ground state.", "The magnetic order is undecided, since the lowest states are too close to rank with confidence.", "The gap depends on the order: in r²SCAN+U and on the same k-points, another state, with opposed spins and no net moment, has a gap that is 0.06 eV wider.", "The electrons with a U may settle in several states, and this is the lowest that a search found in this cell."]}, "run_times": {"this_property": ["r²SCAN+U single point with electric field gradients (20 atoms, 144 k-points, spin-polarised): 25 s on 16 vCPUs (Intel Xeon)."]}}